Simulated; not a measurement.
{"formula": "C8H10MnN12", "space_group": "P-1", "property": "electronic permittivity and Born charges", "method": {"name": "HSE06 perturbation theory, with the ions held, on the structure from r²SCAN+rVV10, in its magnetic order", "program": "dft", "known_error": "In our tests of HSE06 on 15 magnetic insulators, beside four in which it gave no value or didn't finish, the electronic permittivity was typically 6% from the measured one, and no crystal's mean error was much over 10%, except in two compounds of Eu, whose values were 20 and 51% too high, but no tested crystal was molecular or hydrogen-bonded or was made of layers or chains."}, "notes": ["The indices and the reflectance, at normal incidence, hold well below the gap and above the vibrations, and the polarisability is by Clausius and Mossotti's relation. A single permittivity is a mean over directions, and the single index and the reflectance follow from the mean electronic permittivity. The principal indices are listed lowest first, and the birefringence is their spread.", "Tensors have x along a and y in the plane of a and b, and a Born tensor is that of the atom at its site's listed position, with a row for each direction of the field. An element's sites are numbered in the structure's order.", "The structure's stability wasn't tested in HSE06.", "The remaining notes are on the crystal's structure and ground state.", "r²SCAN makes azides too stable beside N₂. So an azide can seem stable though the real one would release energy by giving off N₂.", "Without a U, the gap in r²SCAN+rVV10 of a compound with moments on an open d shell can be several times too narrow.", "r²SCAN+rVV10 can choose the wrong magnetic order, or give one to a crystal that really has none."], "caution": "Some of these results are doubtful; see the notes after them.", "values": {"electronic_permittivity": 2.92, "refractive_index": 1.71, "principal_refractive_indices": [1.498, 1.705, 1.901], "birefringence": 0.404, "reflectance_below_the_gap": 0.069, "electronic_polarisability_Å3_per_formula_unit": 28.8, "electronic_permittivity_tensor": [[2.36, -0.36, 0], [-0.36, 3.42, -0.24], [0, -0.24, 2.98]], "born_charges_e": [{"site": "Mn", "mean": 2.47, "tensor": [[2.43, -0.14, -0.19], [-0.02, 2.42, 0.43], [-0.02, -0.4, 2.56]]}, {"site": "C1", "mean": -0.05, "tensor": [[0, 0.13, 0.33], [0.15, -0.27, -1.01], [-0.05, 0.1, 0.12]]}, {"site": "C2", "mean": 0.88, "tensor": [[0.7, -0.58, -0.36], [-0.62, 1.9, 0.97], [-0.19, 0.59, 0.04]]}, {"site": "C3", "mean": -0.28, "tensor": [[-0.09, 0.04, -0.28], [0.04, -0.3, 0.66], [0.03, -0.07, -0.45]]}, {"site": "C4", "mean": 0.37, "tensor": [[0.11, -0.14, 0.2], [-0.12, 0.4, -0.47], [-0.12, 0.41, 0.62]]}, {"site": "N1", "mean": -1.24, "tensor": [[-0.79, 0.48, 0.25], [0.13, -1.97, -0.48], [0.15, -0.48, -0.97]]}, {"site": "N2", "mean": -0.27, "tensor": [[-0.33, -0.2, 0.16], [-0.21, 0.2, -0.34], [0.1, -0.23, -0.69]]}, {"site": "N3", "mean": -0.72, "tensor": [[-0.56, 0.18, -0.02], [0.22, -0.83, 0.26], [0.29, -0.58, -0.77]]}, {"site": "N4", "mean": -1.59, "tensor": [[-1.01, 0.28, -0.14], [0.26, -2.47, 0.98], [-0.16, 1.05, -1.29]]}, {"site": "N5", "mean": -1.11, "tensor": [[-0.33, 0.24, -0.19], [0.33, -1.94, 1.11], [-0.22, 1.03, -1.05]]}, {"site": "N6", "mean": 1.37, "tensor": [[-0.05, -0.43, 0.25], [-0.5, 2.96, -1.85], [0.29, -1.76, 1.2]]}, {"site": "H1", "mean": 0.17, "tensor": [[0.17, 0.01, 0.03], [0, 0.2, 0.05], [0.03, -0.04, 0.14]]}, {"site": "H2", "mean": 0.6, "tensor": [[0.33, 0.02, -0.27], [0.12, 0.2, 0.29], [-0.22, 0.28, 1.27]]}, {"site": "H3", "mean": 0.48, "tensor": [[0.35, -0.07, 0.19], [0.07, 0.65, -0.51], [0.16, -0.22, 0.43]]}, {"site": "H4", "mean": 0.11, "tensor": [[0.18, 0.04, -0.01], [0.06, 0.07, -0.01], [-0.02, 0.05, 0.09]]}, {"site": "H5", "mean": 0.04, "tensor": [[0.1, 0.06, -0.05], [0.07, -0.01, 0.12], [-0.04, 0.07, 0.02]]}]}, "structure": {"cell": {"a": 3.43, "b": 7.633, "c": 12.36, "alpha": 102.11, "beta": 97.06, "gamma": 97.99}, "sites": [["Mn", "1a", 0, 0, 0], ["C", "2i", 0.0245, 0.2989, 0.2138], ["C", "2i", 0.0487, 0.3871, 0.3281], ["C", "2i", 0.1853, 0.0431, 0.265], ["C", "2i", 0.2115, 0.1305, 0.376], ["N", "2i", 0.02, 0.4411, 0.6434], ["N", "2i", 0.0908, 0.1308, 0.1838], ["N", "2i", 0.1444, 0.3001, 0.4088], ["N", "2i", 0.4597, 0.8297, 0.0286], ["N", "2i", 0.4654, 0.3858, 0.8628], ["N", "2i", 0.4952, 0.7194, 0.0837], ["H", "2i", 0.0549, 0.6317, 0.8515], ["H", "2i", 0.07, 0.3938, 0.5632], ["H", "2i", 0.1601, 0.3931, 0.7053], ["H", "2i", 0.2396, 0.9051, 0.2404], ["H", "2i", 0.2883, 0.061, 0.4419]], "relaxed_in": "r²SCAN+rVV10", "starting_structure": "a measured one from the Crystallography Open Database"}, "ground_state": {"method": "r²SCAN+rVV10", "program": "dft", "energy_above_hull_meV_per_atom": 242, "magnetic_order": "ferromagnetic", "kind_of_order_is_decided_in_this_method": false}, "notes_on_the_results": {"notes": ["Where the gap without exact exchange is narrow or closed, as it is here, HSE06's electronic permittivity can be far off.", "The remaining notes are on the crystal's structure and ground state.", "The magnetic order is undecided, since the lowest states are too close to rank with confidence."]}, "run_times": {"this_property": ["HSE06 single point (31 atoms, 16 k-points, spin-polarised): 28 s on 16 vCPUs (AMD EPYC).", "HSE06 DFPT permittivity and Born charges with their ground state (31 atoms, 16 k-points, further k-points of its own for the field's response, spin-polarised): 2.9 min on 32 vCPUs (AMD EPYC).", "Together these used 1.7 vCPU-hours."]}}